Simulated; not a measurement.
{"formula": "ScZr2Rh2", "space_group": "Cmcm", "property": "magnetic ground state among collinear orders", "method": {"name": "r²SCAN", "program": "dft", "known_error": "On metals with no moment on V to Ni or in an f shell in our tests, it told rightly whether a magnet has a net moment or is an antiferromagnet in 4 of 7, gave moments to 7 of 18 that have no magnetic order, and made weak magnets' moments several times too large. Its competing phases and elements may have used any of our builds. Put on one zero, their energies agreed within 0.13 meV per atom in nine of ten, but about one magnetic run in fifty ended in another state."}, "notes": ["The moments are spins alone, and a site's is that within a sphere whose radius is about 0.4 of its atom's shortest bond.", "A label such as Zr1 counts that element's sites, in the structure's order."], "caution": "Some of these results are doubtful; see the notes after them.", "values": {"magnetic_order": "ferromagnetic", "kind_of_order_is_decided_in_this_method": false, "net_moment_μB_per_formula_unit": 0.3, "magnetisation_T": 0.038, "site_moments_μB": {"Zr1": 0.2}, "spin_polarisation_at_fermi_level_percent": -6, "list_of_orders": [{"order": "parallel spins", "energy_meV_per_magnetic_atom": 0}, {"order": "spins opposed in all of the Zr1–Zr1 pairs at 11.52 Å", "energy_meV_per_magnetic_atom": 0.7}, {"order": "no moments", "energy_meV_per_magnetic_atom": 8.8}]}, "structure": {"cell": {"a": 3.38, "b": 23.328, "c": 4.644}, "sites": [["Sc", "4c", 0, 0.1435, 0.25], ["Zr", "4c", 0, 0.7583, 0.25], ["Zr", "4c", 0, 0.9504, 0.25], ["Rh", "4c", 0, 0.3572, 0.25], ["Rh", "4c", 0, 0.5458, 0.25]], "relaxed_in": "r²SCAN", "starting_structure": "a calculated one from the Alexandria database"}, "ground_state": {"method": "r²SCAN", "program": "dft", "energy_above_hull_meV_per_atom": 65}, "notes_on_the_results": {"notes": ["By their coarse meshes of k-points, the list's energies can be several meV off.", "The polarisation is averaged over about 0.1 eV, and is negative since it favours the minority spin.", "The magnetic order is undecided, since the lowest states are too close to rank with confidence. The values are for one of them. DFT often gives a metal weak moments that the real one lacks, so this one's may not be real.", "This is the lowest state found from nine collinear starts. The list's distances and energies, per magnetic atom, are from rougher runs with fewer k-points, on the structure relaxed from parallel spins. With the two compared states relaxed and with the full k-points, the best other state lies 0.6 meV per magnetic atom higher. The atoms that count as magnetic here are half of the Zr."]}}